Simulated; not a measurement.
{"formula": "Ag3HfBr2F6", "space_group": "C2/m", "property": "relaxed structure and formation energy", "method": {"name": "r²SCAN", "program": "dft", "known_error": "On oxides and halides in our tests, it missed measured formation enthalpies by 0.07 eV per atom and volumes by 1% on average. Its competing phases and elements may have used any of our builds. Put on one zero, their energies agreed within 0.13 meV per atom in nine of ten, but about one magnetic run in fifty ended in another state."}, "notes": ["A learned potential took the relaxation's first steps, and DFT finished it. No distortion of lower symmetry was looked for, except any that an order of spins or orbitals brings, so the crystal may be unstable against one.", "The values with spin–orbit coupling rest on a further run, with no atom moved and the spins started along c. All the others leave it out.", "The hull is built from a list of measured and predicted phases of these elements, in the same method. Most of those were relaxed by a learned potential and then loosely by DFT, which in a few left the potential's cell as it was.", "In our tests the cohesive energies of 22 transition metals missed by 0.4 eV per atom on average, and a compound carries its elements' errors in proportion.", "The states at the Fermi level are averaged over about 0.1 eV.", "A label such as Ag1 counts that element's sites, in the structure's order.", "The formation energy is relative to fcc Ag, hcp Hf, solid Br₂ and F₂ molecules.", "Our list of phases has no other structure of this formula, so none was compared.", "Without a U, r²SCAN can turn an insulating oxide or halide with moments into a metal.", "r²SCAN can give a metal moments that are too large, or that the real one lacks, and can choose the wrong order."], "values": {"formation_energy_eV_per_atom": -2.152, "energy_above_hull_meV_per_atom": 45, "cohesive_energy_eV_per_atom": 4.06, "band_gap_eV": 0.0, "states_at_fermi_level_per_eV_per_atom": 0.36, "unenhanced_sommerfeld_coefficient_mJ_per_K2_per_mol_of_atoms": 0.85, "density_g_per_cm3": 5.86, "volume_Å3_per_atom": 18.32, "magnetic_order": "ferromagnetic", "kind_of_order_is_decided_in_this_method": true, "net_moment_μB_per_formula_unit": 0.94, "formation_energy_with_spin_orbit_eV_per_atom": -2.149, "band_gap_with_spin_orbit_eV": 0.0, "states_at_fermi_level_with_spin_orbit_per_eV_per_atom": 0.37, "dimensions_of_bonding": 3, "is_polar": false, "nearest_neighbours_Å": {"Hf–F": 2.0, "Ag–F": 2.42, "Ag–Br": 2.58}, "neighbours": {"Ag1": "4 F at 2.42 Å and 2 Br at 2.61 Å [AgF₄Br₂ octahedron, uneven bonds, angles 77 to 103°]", "Ag2": "4 F (2 at 2.53 and 2 at 2.80 Å) and 2 Br at 2.58 Å", "Hf": "6 F (2 at 2.00 and 4 at 2.01 Å) [HfF₆ octahedron, angles 87 to 93°]", "Br": "3 Ag (2 at 2.58 and 1 at 2.61 Å)", "F1": "1 Hf at 2.00 Å and 2 Ag at 2.53 Å", "F2": "1 Hf at 2.01 Å and 2 Ag at 2.42 and 2.80 Å"}, "shortest_distances_of_other_pairs_Å": {"Ag–Ag": 3.34, "Ag–Hf": 3.74}, "lowest_mixture_of_other_formulas": [{"formula": "Ag7Hf6F31", "space_group": "R-3", "share_of_atoms": 0.611, "formation_energy_eV_per_atom": -3.18, "structure_is_by_analogy": true}, {"formula": "Ag3Br4", "space_group": "C2/m", "share_of_atoms": 0.146, "formation_energy_eV_per_atom": -0.418, "structure_is_by_analogy": true}, {"formula": "Ag2Br3", "space_group": "Cm", "share_of_atoms": 0.139, "formation_energy_eV_per_atom": -0.392, "structure_is_from": "Alexandria"}, {"formula": "AgF2", "space_group": "Pbca", "share_of_atoms": 0.104, "formation_energy_eV_per_atom": -1.328, "structure_is_from": "the Materials Project"}], "energy_above_that_mixture_meV_per_atom": 45}, "structure": {"cell": {"a": 13.389, "b": 6.684, "c": 4.916, "beta": 88.42}, "sites": [["Ag", "2a", 0, 0, 0], ["Ag", "4f", 0.25, 0.25, 0.5], ["Hf", "2d", 0, 0.5, 0.5], ["Br", "4i", 0.1866, 0, 0.1432], ["F", "4i", 0.3684, 0, 0.7035], ["F", "8j", 0.057, 0.2826, 0.7316]], "relaxed_in": "r²SCAN", "before_relaxation": {"source": "a calculated one from the Alexandria database", "space_group": "C2/m", "cell": {"a": 13.613, "b": 6.772, "c": 5.104, "beta": 90.52}, "sites": [["Ag", "2a", 0, 0, 0], ["Ag", "4f", 0.25, 0.25, 0.5], ["Hf", "2d", 0, 0.5, 0.5], ["Br", "4i", 0.1882, 0, 0.1517], ["F", "4i", 0.3703, 0, 0.6892], ["F", "8j", 0.0556, 0.2847, 0.7299]]}}, "notes_on_the_results": {"notes": ["Through its 2 Br and 4 F, Ag1 shares corners with 8 Ag (Ag–F/Br–Ag 116 to 121°) and 4 Hf. Through its 2 Br and 4 F, Ag2 shares edges with 2 Ag and 2 Hf, and corners with 4 Ag (Ag–F/Br–Ag 116 to 121°). Through its 6 F, Hf shares edges with 4 Ag, and corners with 4 Ag.", "Its Fermi level lies about 0.4 eV below a gap of about 2.7 eV, with 1 hole between them for every 12 atoms."]}, "run_times": {"relaxation_and_ground_state": ["The learned potential PET-MAD, first guess at the structure, which DFT may not use (12 atoms): 16 s on 4 vCPUs (Intel Xeon).", "r²SCAN single point, 2 runs (12 atoms): 16 s (120 k-points, light settings) and 28 s (48 k-points, spin-polarised) on 4 vCPUs (Intel Xeon).", "r²SCAN single point, 17 runs (spin-polarised): from 6 s (12 atoms, 128 k-points, light settings) to 4.4 min (48 atoms, 120 k-points) on 16 vCPUs, summing to 15 min.", "r²SCAN relaxation (12 atoms, 160 k-points, spin-polarised, 6 steps): 58 s on 16 vCPUs (Intel Xeon).", "r²SCAN single point with band energies, 2 runs (12 atoms, 480 k-points, spin-polarised): 30 s (bands at 10 k-points) and 51 s (bands at 271 k-points) on 16 vCPUs (Intel Xeon).", "r²SCAN single point with density of states (12 atoms, 90 k-points, 720-point k-mesh for the density of states, spin-polarised): 22 s on 16 vCPUs (Intel Xeon).", "r²SCAN+SOC single point with density of states (12 atoms, 90 k-points, 720-point k-mesh for the density of states): 65 s on 16 vCPUs (Intel Xeon).", "Together these used 5.0 vCPU-hours."]}}